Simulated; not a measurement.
{"formula": "K2Ba(SO4)2", "space_group": "R-3m", "property": "spin–orbit splittings at the band edges", "method": {"name": "r²SCAN with spin–orbit coupling", "program": "dft", "known_error": "In our tests on 11 semiconductors with no atom heavier than tellurium, r²SCAN's split-off energies were typically 5% under the measured ones (in Carrier and Wei, arXiv:cond-mat/0403409), while its gaps are usually too narrow, and its spin splittings have had only one test against measurement (Sakano et al., arXiv:1205.3005)."}, "notes": ["The bands, and so the gap, were made self-consistent with spin–orbit coupling, with no atom moved.", "The crystal has an inversion, which with time reversal keeps every level twofold, so no band's spins are split.", "The remaining notes are on the crystal's structure and ground state.", "The gap in r²SCAN is typically 20 to 30% too narrow, by our tests."], "structure": {"cell": {"a": 5.531, "c": 21.504}, "sites": [["K", "6c", 0, 0, 0.202], ["Ba", "3a", 0, 0, 0], ["S", "6c", 0, 0, 0.4071], ["O", "6c", 0, 0, 0.3381], ["O", "18h", 0.1461, 0.8539, 0.5698]], "relaxed_in": "r²SCAN", "starting_structure": "a calculated one, made by putting other elements into a structure from the Materials Project or the Crystallography Open Database and relaxing it with the learned potential PET-OMat"}, "values": {"r²SCAN_gap_without_the_coupling_eV": 6.73, "r²SCAN_gap_with_the_coupling_eV": 6.74, "valence_top_at": "Γ", "conduction_bottom_at": "Γ", "valence_spin_splitting_meV": 0, "valence_spin_splitting_coefficient_α_eV_Å": 0, "conduction_spin_splitting_meV": 0, "conduction_spin_splitting_coefficient_α_eV_Å": 0}, "ground_state": {"method": "r²SCAN", "program": "dft", "energy_above_hull_meV_per_atom": 0, "magnetic_order": "none"}, "notes_on_the_results": {"notes": ["Without the coupling, neither edge is a threefold level that lies clear of the other bands, so no split-off energy is given."]}, "run_times": {"this_property": ["r²SCAN+SOC single point with band energies (13 atoms, 4×4×4 k-mesh, with a search for the band edges over many further k-points): 9 s on 16 vCPUs (AMD EPYC)."]}}